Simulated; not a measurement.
{"material": "amorphous SiO₂/largely crystalline HfO₂ with an oxide layer of 50% Al and 50% Mg", "family": "dipole layers between amorphous silica and largely crystalline hafnia", "design": {"dopant": "Al", "codopant": "Mg", "share": 50}, "added_cations_1e14_per_cm2": {"Al": 3.63, "Mg": 3.63}, "method": "Learned potentials made this structure. NEP89 quenched the two films, and PET-MAD relaxed them, and then, with every mass set to 25 u, melted the middle of the stack at 5000 K, held it at 3200 K for 4.5 ps, cooled it to 1400 K in 9 ps and then to 100 K, and relaxed it. r²SCAN at 500 eV (PAW, Γ point, dipole correction) then relaxed it for up to 12 steps, towards 0.12 eV/Å. Atoms tagged 0 stayed where the potentials put them, and those tagged 2 moved as one body. The undoped stacks' and crystalline oxides' values were calculated beforehand in the DFT code, with the same PAW files. A threshold shift is the vacuum step of a blank, which is the same stack with a layer of HfO₂, less this stack's.", "check_against_measurements": "This method missed its check: for six elements, differences between mean shifts were 0.32 V off, where 0.25 was allowed and predicting no change gives 0.44. That supports a large change's direction, and not its size. The other quantities are unchecked. Measured with Al alone, in other stacks: +40 mV for each 10¹⁴/cm² (Suarez-Segovia et al., IEEE Electron Device Letters), and +0.12 V for 0.56 nm of its oxide (Zheng et al., IEEE Transactions on Electron Devices, 2022).", "limits": "There is no silicon channel, gate metal or fixed charge, and the layer was put at the interface by hand. The potentials have no explicit long-range electrostatics. PET-MAD's energies favour large dipoles more than r²SCAN's do, so it probably exaggerates differences between layers. The slab's free faces can set its gap. The melt's height is fixed by an assumed volume for each oxide, which the added thickness mostly repeats.", "note": "This is one small glass. Its step scatters from glass to glass by 0.6 to 1.2 V, depending on the layer, so only the mean of many is a prediction. A state's shares are as the DFT code divides it among the atoms, and another division would give other shares.", "zero_of_the_shifts": "The blank only adds HfO₂ to HfO₂, which should shift nothing, yet its vacuum step lies 0.26 ± 0.05 V from that of the stack with no layer, for an unknown cause. So the zero of these shifts is unsure by about that much, and those from the blank were mostly more negative than the measured ones.", "threshold_shift_of_all_cells_V": {"mean": -0.264, "standard_error": 0.083, "cells": 128, "mean_from_the_stack_with_no_layer": 0.0}, "r2SCAN": {"vacuum_step_hafnia_less_silica_eV": -0.384, "slab_gap_eV": 2.604, "highest_filled_state_shares": {"O": 0.94, "Si": 0.03, "Hf": 0.02, "Al": 0.0, "Mg": 0.01}, "lowest_empty_state_shares": {"O": 0.48, "Si": 0.52, "Hf": 0.0, "Al": 0.0, "Mg": 0.0}, "threshold_shift_V": -0.643, "largest_force_left_eV_per_angstrom": 0.104, "dopants": {"Al": {"effective_coordination_number": 3.86, "oxygen_bond_angstrom": 1.756, "share_of_its_oxygens_on_Si": 0.88, "share_of_its_oxygens_on_Hf": 0.25}, "Mg": {"effective_coordination_number": 4.22, "oxygen_bond_angstrom": 2.03, "share_of_its_oxygens_on_Si": 0.59, "share_of_its_oxygens_on_Hf": 0.71}}, "Si_O_Si_bridges": 34, "oxygens_on_one_Si": 27, "O_O_bonds": 0}, "structure_from_the_learned_potentials": {"cell_angstrom": [10.5, 10.5, 28.0], "elements": "O Si O Si O O O O O O Si O Si O O O O Si O Si O O O Si O O Si O O O O Si Si Si O O Si O Si O O O O O O O Si Si Si O Si O Si Si O Si O O O O Si O Si Si O O O O O O Si O O Hf O O O O O O O Hf O O Hf O O Hf Hf Hf Hf O O O O O Hf O O O O O Hf O Hf Hf Hf O Hf O Hf Hf O O O Hf O Hf Hf O O O O Hf O O O O O O Hf O O Hf O O Hf O O Hf Hf O O O O O Al Al Al O O Mg O O O O Al Mg Mg O Mg O", "tags": "100011000101101101011011100110011111000111001110001001111000010000000100112112122211122211122211212112212121122112112112212212222112221121122211111111111111111111", "positions_angstrom": [[1.348, 3.715, 9.83], [8.499, 0.38, 6.317], [6.005, 5.307, 7.909], [9.253, 5.872, 6.852], [6.701, 1.932, 11.994], [4.45, 7.816, 14.916], [2.183, 1.842, 8.098], [8.112, 10.235, 7.76], [0.698, 2.908, 6.177], [6.385, 8.934, 9.145], [9.8, 2.844, 7.024], [8.644, 7.932, 10.594], [1.032, 2.264, 9.205], [5.594, 0.103, 7.29], [7.113, 0.97, 14.531], [7.889, 5.457, 10.036], [1.512, 9.627, 7.766], [6.612, 5.425, 11.05], [10.091, 1.973, 8.361], [9.614, 8.715, 11.832], [5.611, 4.2, 10.306], [7.318, 10.379, 5.305], [6.464, 0.966, 9.652], [5.898, 7.531, 15.659], [6.684, 9.738, 11.832], [7.854, 5.862, 6.019], [1.434, 7.113, 6.002], [10.153, 1.978, 12.702], [2.675, 8.266, 9.76], [1.994, 0.681, 5.737], [9.397, 4.352, 7.39], [0.099, 6.805, 15.944], [0.413, 0.799, 11.827], [6.35, 2.047, 15.426], [8.874, 8.459, 13.187], [1.676, 0.268, 12.621], [5.011, 2.874, 6.102], [5.503, 6.865, 5.802], [4.252, 7.87, 5.809], [10.457, 5.994, 10.24], [10.212, 8.315, 16.461], [9.665, 10.301, 11.511], [9.069, 6.907, 8.115], [4.816, 9.271, 5.094], [0.627, 8.225, 11.536], [3.118, 8.462, 12.416], [9.088, 6.538, 9.717], [2.5, 8.381, 8.158], [2.096, 2.129, 6.493], [8.59, 2.023, 6.294], [2.151, 7.814, 11.227], [5.71, 4.23, 5.521], [5.738, 3.947, 8.785], [0.246, 3.221, 13.675], [1.445, 2.841, 14.686], [6.034, 0.717, 11.261], [2.322, 6.234, 11.622], [1.685, 7.072, 7.622], [0.053, 6.23, 5.884], [9.991, 10.393, 6.011], [1.025, 9.971, 6.236], [4.205, 5.228, 13.812], [6.66, 10.376, 8.472], [6.28, 5.552, 6.308], [3.852, 8.416, 7.276], [5.303, 1.534, 5.22], [3.381, 3.003, 6.068], [5.571, 2.79, 7.646], [1.128, 8.597, 5.408], [4.773, 2.386, 15.758], [5.718, 0.02, 5.667], [2.946, 6.941, 5.317], [9.262, 5.908, 15.698], [1.15, 9.66, 17.183], [6.418, 9.181, 21.087], [6.475, 4.83, 17.26], [1.35, 6.787, 14.874], [6.415, 3.935, 21.088], [0.994, 1.212, 10.391], [8.168, 3.608, 22.899], [8.168, 8.86, 22.9], [4.666, 5.049, 21.382], [3.892, 0.378, 14.147], [1.266, 0.023, 19.104], [9.726, 1.595, 18.824], [9.916, 9.183, 21.083], [1.174, 1.166, 22.846], [8.166, 10.298, 21.373], [1.194, 4.016, 17.608], [2.93, 1.366, 18.802], [2.738, 1.352, 15.354], [9.92, 1.208, 20.892], [4.668, 1.166, 22.846], [2.914, 3.936, 21.089], [8.074, 2.495, 19.179], [2.712, 2.71, 17.14], [4.668, 10.296, 21.374], [4.584, 0.053, 19.305], [1.165, 3.606, 22.906], [5.53, 7.533, 17.292], [8.205, 5.281, 19.285], [6.417, 6.459, 20.897], [2.916, 7.712, 22.478], [8.14, 7.68, 18.333], [2.916, 2.46, 22.474], [8.127, 9.373, 17.306], [9.917, 2.462, 22.474], [7.09, 2.314, 16.854], [3.094, 6.808, 13.851], [1.162, 8.86, 22.9], [1.167, 5.047, 21.381], [8.312, 4.222, 16.119], [6.349, 10.3, 17.405], [2.919, 1.213, 20.886], [8.145, 10.442, 19.231], [2.851, 6.432, 18.698], [4.663, 3.606, 22.902], [4.646, 3.87, 17.296], [6.618, 6.286, 18.706], [9.92, 3.932, 21.087], [8.16, 1.17, 22.844], [9.302, 3.469, 14.448], [1.173, 6.419, 22.85], [1.166, 10.299, 21.373], [6.483, 6.165, 15.039], [2.921, 6.462, 20.894], [2.915, 9.187, 21.092], [9.916, 6.458, 20.896], [8.169, 6.418, 22.852], [9.808, 3.419, 17.222], [6.507, 1.317, 18.77], [6.415, 1.209, 20.888], [4.668, 8.856, 22.9], [6.418, 7.71, 22.478], [7.078, 8.666, 15.511], [1.339, 5.198, 19.315], [9.917, 7.715, 22.476], [3.072, 5.156, 17.149], [2.627, 8.215, 17.924], [6.415, 2.461, 22.472], [8.169, 5.048, 21.379], [4.667, 6.416, 22.856], [4.67, 5.501, 19.16], [4.769, 2.593, 18.769], [5.974, 6.885, 11.104], [0.655, 4.37, 12.638], [5.928, 4.959, 13.925], [6.772, 8.384, 10.706], [1.088, 4.955, 11.064], [0.594, 6.121, 17.361], [1.262, 0.074, 15.506], [4.522, 9.351, 17.686], [6.885, 4.816, 12.477], [6.747, 3.527, 14.692], [3.13, 0.195, 17.139], [9.741, 0.18, 17.326], [3.369, 10.339, 12.594], [7.986, 2.474, 13.227], [9.716, 6.451, 18.898], [1.072, 2.569, 19.001], [7.422, 9.635, 13.784], [4.441, 0.46, 11.37]]}, "structure_after_r2SCAN": {"cell_angstrom": [10.5, 10.5, 28.0], "elements": "O Si O Si O O O O O O Si O Si O O O O Si O Si O O O Si O O Si O O O O Si Si Si O O Si O Si O O O O O O O Si Si Si O Si O Si Si O Si O O O O Si O Si Si O O O O O O Si O O Hf O O O O O O O Hf O O Hf O O Hf Hf Hf Hf O O O O O Hf O O O O O Hf O Hf Hf Hf O Hf O Hf Hf O O O Hf O Hf Hf O O O O Hf O O O O O O Hf O O Hf O O Hf O O Hf Hf O O O O O Al Al Al O O Mg O O O O Al Mg Mg O Mg O", "tags": "100011000101101101011011100110011111000111001110001001111000010000000100112112122211122211122211212112212121122112112112212212222112221121122211111111111111111111", "positions_angstrom": [[1.331, 3.614, 9.864], [8.499, 0.38, 6.317], [6.005, 5.307, 7.909], [9.253, 5.872, 6.852], [6.657, 1.869, 12.014], [4.566, 7.599, 14.876], [2.183, 1.842, 8.098], [8.112, 10.235, 7.76], [0.698, 2.908, 6.177], [6.402, 8.916, 9.12], [9.8, 2.844, 7.024], [8.672, 7.822, 10.57], [1.029, 2.195, 9.202], [5.594, 0.103, 7.29], [7.285, 0.744, 14.432], [7.884, 5.368, 9.962], [1.512, 9.627, 7.766], [6.656, 5.364, 11.039], [10.091, 1.973, 8.361], [9.672, 8.554, 11.804], [5.593, 4.202, 10.302], [7.318, 10.379, 5.305], [6.502, 0.957, 9.653], [6.021, 7.286, 15.607], [6.755, 9.67, 11.793], [7.854, 5.862, 6.019], [1.434, 7.113, 6.002], [10.26, 1.804, 12.591], [2.681, 8.212, 9.754], [1.994, 0.681, 5.737], [9.397, 4.352, 7.39], [0.243, 6.503, 15.877], [0.495, 0.614, 11.731], [6.518, 1.814, 15.334], [8.931, 8.296, 13.152], [1.762, 0.057, 12.492], [5.011, 2.874, 6.102], [5.503, 6.865, 5.802], [4.252, 7.87, 5.809], [10.446, 5.858, 10.218], [10.386, 8.016, 16.406], [9.741, 10.124, 11.435], [9.069, 6.907, 8.115], [4.816, 9.271, 5.094], [0.675, 8.028, 11.54], [3.202, 8.271, 12.375], [9.097, 6.44, 9.692], [2.5, 8.381, 8.158], [2.096, 2.129, 6.493], [8.59, 2.023, 6.294], [2.201, 7.658, 11.206], [5.71, 4.23, 5.521], [5.738, 3.947, 8.785], [0.364, 2.999, 13.616], [1.595, 2.57, 14.563], [6.057, 0.635, 11.249], [2.377, 6.07, 11.526], [1.685, 7.072, 7.622], [0.053, 6.23, 5.884], [9.991, 10.393, 6.011], [1.025, 9.971, 6.236], [4.337, 5.027, 13.688], [6.66, 10.376, 8.472], [6.28, 5.552, 6.308], [3.852, 8.416, 7.276], [5.303, 1.534, 5.22], [3.381, 3.003, 6.068], [5.571, 2.79, 7.646], [1.128, 8.597, 5.408], [4.951, 2.117, 15.68], [5.718, 0.02, 5.667], [2.946, 6.941, 5.317], [9.4, 5.62, 15.633], [1.348, 9.372, 17.077], [6.657, 8.874, 20.976], [6.673, 4.551, 17.169], [1.492, 6.508, 14.806], [6.655, 3.627, 20.978], [1.033, 1.049, 10.291], [8.408, 3.301, 22.788], [8.407, 8.552, 22.789], [4.905, 4.742, 21.271], [4.042, 0.152, 14.029], [1.477, -0.271, 18.999], [9.962, 1.307, 18.724], [10.156, 8.875, 20.973], [1.414, 0.859, 22.736], [8.406, 9.99, 21.263], [1.399, 3.732, 17.53], [3.142, 1.078, 18.704], [2.906, 1.098, 15.268], [10.159, 0.901, 20.782], [4.908, 0.859, 22.735], [3.154, 3.628, 20.978], [8.304, 2.196, 19.084], [2.914, 2.439, 17.046], [4.908, 9.989, 21.264], [4.8, -0.251, 19.199], [1.404, 3.299, 22.796], [5.674, 7.257, 17.242], [8.437, 4.992, 19.149], [6.656, 6.151, 20.786], [3.156, 7.405, 22.368], [8.315, 7.411, 18.236], [3.156, 2.152, 22.363], [8.342, 9.105, 17.219], [10.157, 2.155, 22.364], [7.289, 2.052, 16.75], [3.23, 6.598, 13.795], [1.402, 8.552, 22.79], [1.406, 4.74, 21.27], [8.496, 3.905, 16.105], [6.566, 10.044, 17.312], [3.159, 0.905, 20.776], [8.377, 10.144, 19.116], [3.087, 6.154, 18.593], [4.902, 3.299, 22.792], [4.842, 3.608, 17.23], [6.835, 5.993, 18.618], [10.16, 3.624, 20.977], [8.399, 0.862, 22.733], [9.437, 3.175, 14.416], [1.412, 6.112, 22.74], [1.405, 9.991, 21.263], [6.58, 5.925, 14.989], [3.161, 6.155, 20.784], [3.155, 8.88, 20.981], [10.156, 6.151, 20.786], [8.408, 6.111, 22.741], [10.03, 3.097, 17.148], [6.725, 1.046, 18.675], [6.655, 0.902, 20.777], [4.908, 8.549, 22.789], [6.657, 7.403, 22.368], [7.197, 8.413, 15.446], [1.61, 4.904, 19.211], [10.157, 7.407, 22.365], [3.274, 4.889, 17.038], [2.786, 7.927, 17.822], [6.654, 2.154, 22.361], [8.408, 4.741, 21.268], [4.907, 6.108, 22.745], [4.892, 5.174, 19.05], [4.975, 2.291, 18.665], [6.037, 6.833, 11.105], [0.704, 4.227, 12.646], [6.057, 4.728, 13.872], [6.818, 8.328, 10.659], [1.084, 4.847, 11.078], [0.755, 5.806, 17.274], [1.467, -0.222, 15.384], [4.724, 9.09, 17.582], [7.023, 4.725, 12.425], [6.897, 3.298, 14.607], [3.327, -0.079, 17.03], [9.965, -0.096, 17.215], [3.449, 10.132, 12.506], [8.111, 2.235, 13.156], [9.914, 6.212, 18.8], [1.308, 2.284, 18.925], [7.465, 9.418, 13.743], [4.479, 0.29, 11.27]]}, "run_times": ["melt and quench of 2 cells with the learned potential PET-MAD, 64 runs (162 atoms): 2,383 to 5,736 s each on 4 vCPUs (AMD EPYC, Intel Xeon).", "r²SCAN relaxation, 128 runs (162 atoms): 90 to 1,083 s each on 16 vCPUs (AMD EPYC, Intel Xeon).", "HSE06 single point, 4 runs (162 atoms): 473 to 665 s each on 16 vCPUs (AMD EPYC, Intel Xeon)."]}